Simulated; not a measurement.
{"film": "Rh", "face": "Rh(111)", "precursor": "Rh(acac)(CO)2", "co_reactants": ["O2", "H2"], "abbreviations": {"Hacac": "acetylacetone (enol), C5H8O2", "acac": "acetylacetonate, C5H7O2"}, "about": "A calculated cycle of thermal atomic layer deposition (ALD), in growth on one face of the film itself, so it says nothing of nucleation on another material. Its values are calculated, and use a measurement only where they say so. The precursor and the process may never have been tried, and volatility wasn't calculated. * marks an adsorbed species, (g) a gas and (s) a solid. Formulas show which atoms are joined, and no multiple bonds.", "caveat": "In rev-vdW-DF2's tests of this slab with Cl, CO and an adatom, a finer k-mesh than the energies' moved an energy of adsorption by up to 0.01 eV (0.6%), a wider cell (where the site was the same) by 0.04 eV (2.1%), and more held layers by 0.06 eV (3.0%), where the percentages are of those energies' mean size. The clean slab has no moment in rev-vdW-DF2, but r²SCAN+rVV10 has a magnetic state that is 3 meV an atom lower, which isn't used.", "series": ["Thermal ALD on Rh(111) with O2 and then H2, in which the metal's precursor changes", "Thermal ALD on Rh(111) from Rh(acac)(CO)2, in which the co-reactant changes", "Thermal ALD from Rh(acac)(CO)2 and O2 and then H2, in which the film or its face changes"], "conditions": "Rh(acac)(CO)2 at 10 Pa for 2 s, then O2 at 100 Pa for 10 s, then H2 at 100 Pa for 10 s, each followed by 5 s in vacuum.", "method": {"slab": "The slab was cut from the crystal at rev-vdW-DF2's lattice (a = 3.811 Å), and is 6.6 Å thick, with its lowest 50% of atoms held.", "dft": "Plane-wave PAW DFT in our DFT code. Each adsorbed fragment and each step was calculated alone on a slab about 11 to 14 Å wide. Learned potentials proposed poses and paths, and rev-vdW-DF2 gave the structures and the adsorbates' harmonic vibrations. r²SCAN+rVV10, optB88-vdW and RPBE are single points on those. optB88-vdW is close kin to rev-vdW-DF2, so their agreement shows little. RPBE has no dispersion, and can leave a molecule unbound on those structures, which acts as a false barrier to its landing, so its kinetics means little for bulky precursors.", "network": "The steps were listed by rule: the loss of each ligand, the scissions of small fragments, chosen transfers of H and of ligands, and the ways to volatile products. A step outside that list may be faster. A metal complex or silane that any of our cycles doses is taken only in the pose in which it lands, even where a step makes it on the face. Some have a form that is lower by 0.2 to about 2 eV, so such a step can be far too slow. A larger ligand breaks down only by the one or two routes that a rough search with the learned potential PET-MAD found easiest, and takes H in one order. That choice matters: for one Ru precursor, adding other cycles' carbon fragments cut the growth 7 to 600 times, and the precursor's own deposition thousands of times.", "rates": "Harmonic transition-state theory, on the adsorbates' own modes less a saddle's lowest, with those under 50 cm⁻¹ raised to that, and ideal gases with their full entropy. There's no tunnelling, and equivalent paths count once. Diffusion and a molecule's landing in its adsorbed state are assumed to have no barrier. An atom joins or leaves a solid, with no barrier, as a bare adatom. On a flat face a lone one usually lies well above the solid, so the last ligand may leave more easily at a real step or island. A metal atom can also do so with one of the face's O, as at a kink, and in a further run with one halogen. Either can give etching, which may or may not be real. Where DFT's layers of a compound film's own elements, or of Al or Zn, gather into islands, atoms also pass straight between those and the solids, which can speed etching as well as growth, though a step's values are a lone adatom's. Other atoms first have to leave theirs.", "simulation": "Our own mean-field rate equations, with 15 sites a nm² and nothing fitted to measurements, ran from the clean face for up to 100 cycles. Residues can go on building up for thousands, so even a growth that isn't marked as still changing may later fall, or stop. By-products never return, one with a metal, Si or B but no C or H leaves no faster than its vapour pressure in that functional allows (where it isn't also a reactant, and the calculated solids and 100 Pa of O2 can make it up; RPBE's is often many powers of ten above the others', and can give false etching), and the face keeps its structure. In a cycle, residues stay on top and block the face, and a solid that their chemical potentials favour is only noted. The precursor was also run by itself, on the steps that all its cycles on this face share, and once more with its metal's carbides, nitrides, oxides and phosphides free to grow and one atomic layer of the film within reach. Any carbon of its own can also become graphite, with no barrier, in a third such run, and in no other. In those three its own O, and its N except on a nitride, are crowded as its other fragments are. No other solid has a surface of its own, so the model can miss the growth of an oxide that ends a real window. The cycles ended sooner only where they repeated exactly, or were very slow to integrate. Any others are marked as still changing if their deposit varied by over 5% plus 0.005 atoms a nm² in the last 30, unless they swing. A swing's mean can depend on the time steps. Bare foreign adatoms that are under 1e-20 a site name no solid, unless the face also holds islands of them, or bare carbon chains.", "crowding": "A fragment's binding weakens as in DFT's layers of it, or of one with the same two or more atoms other than H, and steeply beyond the densest, which a small cell can make too sharp for a large ligand. Any other, and NH3, is raised by the layer's spreading pressure times its van der Waals footprint, and if it's volatile by at most its binding. Any attraction in DFT's layers is left out, unless single atoms gather into islands. A gas with a calculated vapour pressure counts as volatile above 1e-4 Pa, a sharp switch that can itself start or stop the growth. Only this cycle's own layers lend their curves, so another cycle on this face may crowd the same fragment differently. A molecule that may lie on top of the layer takes almost no room, so one that evaporates slowly can pile up past a layer. A metal complex's saddle is raised as its reactants are, and any other by the mean of its two sides. There are no hydrogen bonds between unlike species, so NH3 and H2O are hindered too much. In 5678 of our rev-vdW-DF2 calculations of a fragment or a saddle in a layer of another, made after this rule was chosen, the mean rise was 0.52 eV, and 0.80 eV by this rule, whose mean error was 0.50 eV (77% of the rises' mean size). 40% of those layers were of O, CO, Cl or F, and 75% on pure metals. A full layer can jam, since a step's products need their whole size in it, which can give a false lack of growth. Growth can be very sensitive to those sizes: making one residue 7% smaller cut one cycle's a hundredfold, and giving fragments that differ only in H their own sizes, in place of one, moved some onsets by over 200 K, in several functionals alike. The model also assumes that H crowds only H, that bare metal atoms crowd only each other, that a co-reactant's own O, N, halogen, Si, B, Al or Zn species crowd only each other (but for O beside a halide or oxide precursor), and that all the rest crowd each other. In DFT's layers those groups do crowd each other. The assumption stands in for a real layer's defects and for reactions on top of it, so the groups' amounts can add up to more than a real face holds. One further run has a single group. Where a layer was calculated in two cells, and its lone fragment binds more strongly in the wider one than in the narrower, that gain is left out, as is any smaller repulsion."}, "checks_against_measurements": ["This model missed our pass mark against published processes (70% of each outcome right, and temperatures within 50 K, better than guessing their median and 75% in order). So did an earlier version, whose cases guided its changes. It ran at its own doses, on flat faces, and is fitted to no case, but wasn't built blind to any. Growth counted, self-limited or not, at any temperature that the paper tried, unless one foreign solid stayed favoured. The figures are rev-vdW-DF2's. Its new cases are too few for a pass. Of 6 processes that grew the metal, it grew it in 3, but all of those are just old cases with one more dose. In 6 that grew an oxide or a nitride, it grew no metal, but nothing else either. For 7 precursors, its temperatures of decomposition were a mean 219 K from the published ones (42% of the absolute temperature; +162 K with its sign), or 120 K (23%; +40 K) if their carbon can become graphite, against 85 K for guessing their median. Many of the published ones are only upper bounds, and one is disputed. On the old cases, which are no test of the changes, it grew the metal in 19 of the 24 that did (RPBE in 4, and rev-vdW-DF2 in 2 if every adsorbate crowds every other), and wrongly in 3 of the 11 that didn't. It was off by 78 K (16%; +58 K) in 18 lowest reported temperatures of growth, against 47 K for guessing, and by 267 K (50%; +255 K) in 8 of decomposition, or 126 K (24%; +37 K) with graphite, against 86 K. Temperatures outside 50 to 650 °C count as those ends, and without graphite 9 of the 15 precursors didn't decompose below 650 °C. Most of the processes that grew the metal burn the ligands of Ru, Rh or Ir, and none confirms the model's growth from a chloride, or of a silicide or an aluminide.", "Against the tabulated enthalpies of 26 whole reactions of 12 precursors (halides, carbonyls and RuO₄), for each molecule of precursor, the mean absolute error was 1.57 eV (47% of the mean size) in rev-vdW-DF2, 1.59 (47%) in r²SCAN+rVV10, 1.94 (57%) in optB88-vdW and 1.76 (52%) in RPBE. Every one was too far uphill in every method, so the methods' spread doesn't show this error. VASP repeated three of them in all but RPBE, and was a further 0.05 to 0.36 eV uphill (2% to 13% of the error). In rev-vdW-DF2, 93 differences between them of over 0.3 eV (5.1 on average) were 15% off, and 95% had the right sign. So rev-vdW-DF2 missed our pass mark (0.5 eV and 15%). For 3 that burn two precursors' ligands, the mean absolute error was 5.53 eV (8.9% of the mean size) in rev-vdW-DF2, 4.46 (7.1%) in r²SCAN+rVV10, 5.67 (9.1%) in optB88-vdW and 4.88 (7.8%) in RPBE. So rev-vdW-DF2 missed our pass mark (the same).", "Against 15 barriers of small molecules on Ru, Rh, Ir and NiAl, derived from measurements (three are those of functionals that match molecular beams, one of them RPBE), the mean absolute error was 0.41 eV (46% of the mean size) in rev-vdW-DF2, 0.50 (55%) in r²SCAN+rVV10, 0.35 (39%) in optB88-vdW and 0.16 (18%) in RPBE. On average rev-vdW-DF2 put the 7 from the gas 0.56 eV (77%) too low, the 5 splittings on the surface 0.29 eV (31%) too low and the 3 recombinations 0.28 eV (22%) too high. In rev-vdW-DF2, 29 differences between them of over 0.2 eV (0.87 on average) were 58% off, and 86% had the right sign. So rev-vdW-DF2 missed our pass mark (0.2 eV and 25%, with differences under 50% off and 85% right in sign). RPBE met it. Trends between faces are barely tested. No measured case had a halogen, a precursor or a large ligand, or was on Mo or a silicide.", "Against 9 binding energies of H, O and small molecules on Ru, Rh and Ir, derived from measurements, the mean absolute error was 0.33 eV (29% of the mean size) in rev-vdW-DF2, 0.49 (43%) in r²SCAN+rVV10, 0.33 (29%) in optB88-vdW and 0.29 (25%) in RPBE. In rev-vdW-DF2, all of them were too strong. RPBE's error is mostly that of NH₃ and two alkanes, which it binds too weakly or not at all. In rev-vdW-DF2, 7 differences between them of over 0.2 eV (0.61 on average) were 25% off, and 100% had the right sign. So rev-vdW-DF2 missed our pass mark (0.2 eV and 25%, with differences under 50% off and 85% right in sign). Trends between faces are barely tested. No measured case had a halogen, a precursor or a large ligand, or was on Mo or a compound."], "this_network": {"fragments": 65, "steps": {"with a saddle": 125, "with an estimated top": 1, "left out for want of a value": 1}, "layers": 11, "left_out": ["CH2* + O* → CH* + OH*"]}, "how_steps_are_given": "Each functional's list is the reaction energy and the barrier (electronic, in eV), and log10 of the rate constant per second at 200, 300 and 400 °C. All are for the bare face, and count from reactants that lie apart, so crowding changes them. A rate is the constant times each reactant's coverage, and a landing's is for one site at its dose's pressure. The bonds and the prefactor are rev-vdW-DF2's, and the prefactor goes with the electronic barrier at 300 °C. The lists of fastest steps rank only scissions, chosen transfers and desorption, and not additions or most other reverse steps, which may be faster.", "cycle": {"simulation": "rev-vdW-DF2's at 200 °C", "outcome": "self-limited growth", "its last cycle's balance for each Rh atom, to two figures, without traces but with side reactions, which an endless supply of gas can make huge": "Rh(acac)(CO)2(g) + 0.21 H2(g) + 4.9 O2(g) → Rh(s) + 3.1 CO2(g) + 3.8 CO(g) + 3.7 H2O(g)", "route": "One closed route along that cycle's net flows, for one unit of Rh. Others run beside it, so its net reaction needn't be the balance. On balance this route takes up no H2.", "net": {"reaction": "Rh(acac)(CO)2(g) + 19/4 O2(g) → Rh(s) + 3 CO2(g) + 4 CO(g) + 7/2 H2O(g)", "electronic energy, and free energy at 200, 300 and 400 °C with each gas at 1 bar, in eV": {"rev-vdW-DF2": [-15.81, -19.23, -19.9, -20.57], "r²SCAN+rVV10": [-15.32, -18.73, -19.41, -20.08], "optB88-vdW": [-15.87, -19.28, -19.95, -20.62], "RPBE": [-15.9, -19.31, -19.99, -20.65]}, "agreement": "The functionals agree on the sign at 300 °C, where they differ by up to 0.58 eV, or 3% of its mean size.", "by_other_methods": {"about": "Enthalpy at 298 K, partly from measurement. The gases and the solid's free atoms are in each method, in Gaussians, with rev-vdW-DF2's vibrations. The atoms condense by their elements' measured enthalpies of sublimation (CRC Handbook, 2000), and a compound forms from its elements in rev-vdW-DF2. It has no spin–orbit coupling, whose lowering of a heavy atom would put deposition further downhill. No rate or simulation uses it. Against the tabulated enthalpies of 12 reductions of gaseous halides and oxides by H₂, the mean absolute error was 0.46 eV (20% of the mean size) in ωB97M-V, 0.55 (23%) in ωB97M(2) and 0.35 (15%) in CCSD(T). So ωB97M-V missed our pass mark (0.5 eV and 15%). On the 26 reactions by which the slabs' methods were checked, the mean absolute error was 0.72 eV (21% of the mean size) in ωB97M-V, 0.85 (25%) in ωB97M(2) and 0.32 (9.4%) in CCSD(T). On the 3 that burn ligands, the mean absolute error was 1.68 eV (2.7% of the mean size) in ωB97M-V, 1.68 (2.7%) in ωB97M(2) and 0.32 (2.1%) in CCSD(T) (on the 1 that gave a value). No scored case had Rh or Ir.", "enthalpy_at_25_°C_eV": {"CCSD(T)": -18.93, "ωB97M-V": -18.73, "ωB97M(2)": -18.27}}}, "doses": [{"dose": "Rh(acac)(CO)2", "sum": "Rh(acac)(CO)2(g) → Rh(s) + 4 CO(g) + 2 H2(g) + 3 CH*", "steps": [{"step": "Rh(acac)(CO)2(g) → Rh(acac)(CO)2*", "rev-vdW-DF2": [-3.27, 0.0, 3.7, 3.7, 3.6], "r²SCAN+rVV10": [-3.95, 0.0, 3.7, 3.7, 3.6], "optB88-vdW": [-3.27, 0.0, 3.7, 3.7, 3.6], "RPBE": [-0.67, 0.0, 3.7, 3.1, 2.4]}, {"step": "Rh(acac)(CO)2* → Rh(CH3C(O)CHC(CH2)O)(CO)2* + H*", "rev-vdW-DF2": [-0.44, 0.35, 10.5, 10.9, 11.2], "r²SCAN+rVV10": [-0.55, 0.33, 10.7, 11.1, 11.4], "optB88-vdW": [-0.37, 0.43, 9.6, 10.2, 10.6], "RPBE": [-0.31, 0.42, 9.7, 10.3, 10.7], "bonds_at_the_saddle": "C–H 1.41 Å", "log10_prefactor": 14.0}, {"step": "Rh(CH3C(O)CHC(CH2)O)(CO)2* → Rh(CO)2* + CH3C(O)CHC(CH2)O*", "note": "Its top is the highest of several saddles.", "rev-vdW-DF2": [0.36, 1.0, 3.4, 5.2, 6.5], "r²SCAN+rVV10": [0.27, 1.09, 2.4, 4.4, 5.8], "optB88-vdW": [0.47, 1.01, 3.3, 5.2, 6.5], "RPBE": [0.46, 0.9, 4.5, 6.1, 7.3], "bonds_at_the_saddle": "Rh–O 2.11 Å", "log10_prefactor": 14.0}, {"step": "CH3C(O)CHC(CH2)O* → CH2C(O)CHC(CH2)O* + H*", "rev-vdW-DF2": [-0.4, 0.26, 10.7, 10.9, 11.1], "r²SCAN+rVV10": [-0.52, 0.2, 11.3, 11.4, 11.6], "optB88-vdW": [-0.29, 0.39, 9.3, 9.8, 10.2], "RPBE": [-0.12, 0.52, 7.9, 8.7, 9.2], "bonds_at_the_saddle": "C–H 1.44 Å", "log10_prefactor": 13.2}, {"step": "CH2C(O)CHC(CH2)O* → CH2C(O)CHC(CH)O* + H*", "rev-vdW-DF2": [0.54, 1.13, 3.2, 5.1, 6.4], "r²SCAN+rVV10": [0.63, 1.24, 2.0, 4.1, 5.5], "optB88-vdW": [0.62, 1.2, 2.4, 4.4, 5.8], "RPBE": [0.38, 0.99, 4.7, 6.3, 7.4], "bonds_at_the_saddle": "C–H 1.58 Å", "log10_prefactor": 15.0}, {"step": "CH2C(O)CHC(CH)O* → CH2C(O)CHCO* + CH*", "rev-vdW-DF2": [-0.68, 0.52, 7.8, 8.7, 9.4], "r²SCAN+rVV10": [-0.86, 0.52, 7.8, 8.7, 9.4], "optB88-vdW": [-0.59, 0.6, 7.0, 8.1, 8.8], "RPBE": [-0.45, 0.65, 6.4, 7.6, 8.4], "bonds_at_the_saddle": "C–C 1.82 Å", "log10_prefactor": 13.3}, {"step": "CH2C(O)CHCO* → CH2C(CH)O* + CO*", "rev-vdW-DF2": [-0.26, 0.82, 5.4, 6.9, 7.9], "r²SCAN+rVV10": [-0.28, 0.91, 4.4, 6.1, 7.3], "optB88-vdW": [-0.23, 0.81, 5.5, 7.0, 8.0], "RPBE": [-0.44, 0.6, 7.7, 8.8, 9.6], "bonds_at_the_saddle": "C–C 1.83 Å", "log10_prefactor": 14.1}, {"step": "CH2C(CH)O* → CH2C(C)O* + H*", "rev-vdW-DF2": [-0.1, 0.45, 10.3, 10.9, 11.4], "r²SCAN+rVV10": [-0.17, 0.56, 9.1, 10.0, 10.6], "optB88-vdW": [-0.02, 0.47, 10.1, 10.8, 11.3], "RPBE": [-0.04, 0.23, 12.6, 12.9, 13.1], "bonds_at_the_saddle": "C–H 1.55 Å", "log10_prefactor": 14.9}, {"step": "Rh(CO)2* → Rh(CO)* + CO*", "rev-vdW-DF2": [0.16, 0.29, 10.0, 10.6, 11.0], "r²SCAN+rVV10": [0.25, 0.35, 9.4, 10.1, 10.5], "optB88-vdW": [0.13, 0.24, 10.6, 11.0, 11.4], "RPBE": [0.0, 0.12, 11.8, 12.0, 12.2], "bonds_at_the_saddle": "Rh–O 3.14 Å", "log10_prefactor": 13.1}, {"step": "CH2C(C)O* → CH2CO* + C*", "rev-vdW-DF2": [-0.29, 0.55, 8.4, 9.3, 10.0], "r²SCAN+rVV10": [-0.39, 0.65, 7.3, 8.5, 9.3], "optB88-vdW": [-0.27, 0.54, 8.5, 9.4, 10.1], "RPBE": [-0.27, 0.39, 10.1, 10.8, 11.2], "bonds_at_the_saddle": "C–C 1.99 Å", "log10_prefactor": 14.2}, {"step": "CH2CO* → CHCO* + H*", "rev-vdW-DF2": [-0.17, 0.5, 9.6, 10.3, 10.8], "r²SCAN+rVV10": [-0.14, 0.56, 8.9, 9.7, 10.3], "optB88-vdW": [-0.12, 0.55, 9.0, 9.8, 10.4], "RPBE": [-0.26, 0.4, 10.6, 11.2, 11.6], "bonds_at_the_saddle": "C–H 1.54 Å", "log10_prefactor": 14.7}, {"step": "CHCO* → CO* + CH*", "rev-vdW-DF2": [-1.19, 0.24, 11.0, 11.4, 11.7], "r²SCAN+rVV10": [-1.33, 0.2, 11.4, 11.8, 12.0], "optB88-vdW": [-1.13, 0.32, 10.1, 10.7, 11.0], "RPBE": [-1.11, 0.31, 10.2, 10.8, 11.1], "bonds_at_the_saddle": "C–C 1.59 Å", "log10_prefactor": 13.5}, {"step": "Rh(CO)* → Rh* + CO*", "rev-vdW-DF2": [0.14, 0.35, 9.2, 9.9, 10.3], "r²SCAN+rVV10": [0.17, 0.31, 9.6, 10.2, 10.6], "optB88-vdW": [0.18, 0.34, 9.3, 9.9, 10.4], "RPBE": [0.25, 0.42, 8.5, 9.3, 9.8], "bonds_at_the_saddle": "Rh–C 2.54 Å", "log10_prefactor": 12.9}, {"step": "CO* → CO(g)", "times": "4", "rev-vdW-DF2": [2.1, 2.1, -5.7, -1.9, 0.7], "r²SCAN+rVV10": [2.3, 2.3, -7.8, -3.7, -0.8], "optB88-vdW": [2.0, 2.0, -4.6, -1.0, 1.5], "RPBE": [1.58, 1.58, -0.2, 2.7, 4.6], "log10_prefactor": 16.6}, {"step": "C* + H* → CH*", "rev-vdW-DF2": [-0.28, 0.74, 5.5, 6.9, 7.8], "r²SCAN+rVV10": [-0.17, 0.82, 4.7, 6.2, 7.3], "optB88-vdW": [-0.35, 0.74, 5.5, 6.9, 7.9], "RPBE": [-0.37, 0.73, 5.6, 7.0, 8.0], "bonds_at_the_saddle": "C–H 1.61 Å", "log10_prefactor": 13.4}, {"step": "2 H* → H2*", "times": "2", "rev-vdW-DF2": [0.57, 0.59, 7.6, 8.9, 9.8], "r²SCAN+rVV10": [0.62, 0.63, 7.1, 8.5, 9.4], "optB88-vdW": [0.53, 0.57, 8.1, 9.3, 10.1], "RPBE": [0.53, 0.55, 8.1, 9.3, 10.1], "bonds_at_the_saddle": "H–H 1.17 Å", "log10_prefactor": 14.1}, {"step": "H2* → H2(g)", "times": "2", "rev-vdW-DF2": [0.47, 0.47, 9.4, 10.2, 10.7], "r²SCAN+rVV10": [0.65, 0.65, 7.4, 8.6, 9.3], "optB88-vdW": [0.39, 0.39, 10.3, 10.9, 11.3], "RPBE": [0.22, 0.22, 12.0, 12.3, 12.6], "log10_prefactor": 14.3}, {"step": "Rh* → Rh(s)", "reaction_energy_eV": {"rev-vdW-DF2": -1.55, "r²SCAN+rVV10": -1.62, "optB88-vdW": -1.47, "RPBE": -1.36}}]}, {"dose": "O2", "sum": "19/4 O2(g) + 3 CH* → 3 CO2(g) + 3/2 H2O(g) + 2 O*", "steps": [{"step": "O2(g) → O2*", "times": "19/4", "rev-vdW-DF2": [-1.7, 0.0, 5.2, 5.1, 5.1], "r²SCAN+rVV10": [-1.71, 0.0, 5.2, 5.1, 5.1], "optB88-vdW": [-1.73, 0.0, 5.2, 5.1, 5.1], "RPBE": [-0.92, 0.0, 5.2, 5.1, 5.1]}, {"step": "O2* → 2 O*", "times": "19/4", "rev-vdW-DF2": [-2.72, 0.09, 12.3, 12.4, 12.5], "r²SCAN+rVV10": [-2.93, 0.15, 11.6, 11.9, 12.0], "optB88-vdW": [-2.72, 0.08, 12.4, 12.5, 12.6], "RPBE": [-2.58, 0.11, 12.0, 12.2, 12.3], "bonds_at_the_saddle": "O–O 1.65 Å", "log10_prefactor": 13.2}, {"step": "CH* + O* → HCO*", "times": "3", "rev-vdW-DF2": [0.4, 1.68, -4.6, -1.5, 0.7], "r²SCAN+rVV10": [0.52, 1.84, -6.3, -2.9, -0.4], "optB88-vdW": [0.36, 1.69, -4.6, -1.5, 0.7], "RPBE": [0.28, 1.66, -4.4, -1.3, 0.9], "bonds_at_the_saddle": "C–O 1.81 Å", "log10_prefactor": 13.3}, {"step": "HCO* → CO* + H*", "times": "3", "rev-vdW-DF2": [-1.08, 0.34, 10.3, 10.8, 11.2], "r²SCAN+rVV10": [-1.15, 0.31, 10.7, 11.2, 11.5], "optB88-vdW": [-1.01, 0.39, 9.8, 10.4, 10.9], "RPBE": [-1.15, 0.35, 10.2, 10.8, 11.2], "bonds_at_the_saddle": "C–H 1.19 Å", "log10_prefactor": 13.9}, {"step": "CO* + O* → CO2*", "times": "3", "rev-vdW-DF2": [0.95, 1.43, -2.1, 0.6, 2.5], "r²SCAN+rVV10": [1.12, 1.54, -3.2, -0.3, 1.7], "optB88-vdW": [0.86, 1.39, -1.6, 1.0, 2.9], "RPBE": [0.38, 1.36, -1.2, 1.3, 3.1], "bonds_at_the_saddle": "O–C 1.78 Å", "log10_prefactor": 13.2}, {"step": "CO2* → CO2(g)", "times": "3", "rev-vdW-DF2": [0.17, 0.17, 12.3, 12.4, 12.5], "r²SCAN+rVV10": [0.27, 0.27, 11.3, 11.6, 11.8], "optB88-vdW": [0.23, 0.23, 11.7, 11.9, 12.1], "RPBE": [-0.11, 0.0, 13.0, 13.1, 13.1], "log10_prefactor": 14.0}, {"step": "H* + O* → OH*", "times": "3", "rev-vdW-DF2": [0.29, 1.29, 0.6, 2.9, 4.5], "r²SCAN+rVV10": [0.29, 1.4, -0.6, 1.9, 3.7], "optB88-vdW": [0.25, 1.3, 0.4, 2.8, 4.4], "RPBE": [0.3, 1.27, 0.8, 3.1, 4.7], "bonds_at_the_saddle": "O–H 1.36 Å", "log10_prefactor": 14.2}, {"step": "2 OH* → H2O* + O*", "times": "3/2", "rev-vdW-DF2": [-0.26, 0.11, 12.1, 12.2, 12.2], "r²SCAN+rVV10": [-0.11, 0.26, 10.5, 10.9, 11.1], "optB88-vdW": [-0.26, 0.11, 12.1, 12.2, 12.2], "RPBE": [-0.53, 0.0, 13.0, 13.1, 13.1], "bonds_at_the_saddle": "O–H 1.32 Å, H–O 1.14 Å", "log10_prefactor": 13.2}, {"step": "H2O* → H2O(g)", "times": "3/2", "rev-vdW-DF2": [0.5, 0.5, 10.1, 10.8, 11.3], "r²SCAN+rVV10": [0.64, 0.64, 8.6, 9.6, 10.2], "optB88-vdW": [0.51, 0.51, 10.0, 10.7, 11.2], "RPBE": [0.08, 0.08, 13.0, 13.1, 13.1], "log10_prefactor": 15.2}]}, {"dose": "H2", "sum": "2 H2(g) + 2 O* → 2 H2O(g)", "steps": [{"step": "H2(g) → H2*", "times": "2", "rev-vdW-DF2": [-0.47, 0.0, 5.8, 5.7, 5.7], "r²SCAN+rVV10": [-0.65, 0.0, 5.8, 5.7, 5.7], "optB88-vdW": [-0.39, 0.0, 5.8, 5.7, 5.7], "RPBE": [-0.22, 0.0, 5.8, 5.7, 5.7]}, {"step": "H2* → 2 H*, with no saddle by assumption", "times": "2", "note": "Many starts of H2* fell apart as they relaxed on the learned potential PET-MAD, so the simulation lets it split and rejoin with no saddle, beside any path that has one. DFT didn't test that.", "reaction_energy_eV": {"rev-vdW-DF2": -0.57, "r²SCAN+rVV10": -0.62, "optB88-vdW": -0.53, "RPBE": -0.53}}, {"step": "H* + O* → OH*", "times": "4", "values": "as above"}, {"step": "2 OH* → H2O* + O*", "times": "2", "values": "as above"}, {"step": "H2O* → H2O(g)", "times": "2", "values": "as above"}]}]}, "competing_reactions": {"fastest_steps_of_each_reactant_and_ligand": {"Rh(acac)(CO)2*": [{"step": "Rh(acac)(CO)2* → Rh(acac)(CO)* + CO*", "rev-vdW-DF2": [-0.12, 0.24, 10.6, 11.0, 11.3], "r²SCAN+rVV10": [-0.1, 0.23, 10.6, 11.1, 11.4], "optB88-vdW": [-0.08, 0.25, 10.5, 10.9, 11.3], "RPBE": [-0.17, 0.24, 10.6, 11.0, 11.3], "bonds_at_the_saddle": "Rh–C 2.66 Å", "log10_prefactor": 13.1}, {"step": "Rh(acac)(CO)2* → Rh(CH3C(O)CHC(CH2)O)(CO)2* + H*", "values": "as above"}, {"step": "Rh(acac)(CO)2* + O* → Rh(CH3C(O)CHC(CH2)O)(CO)2* + OH*", "rev-vdW-DF2": [-0.15, 0.93, 4.0, 5.5, 6.6], "r²SCAN+rVV10": [-0.26, 0.97, 3.5, 5.1, 6.2], "optB88-vdW": [-0.11, 0.93, 3.9, 5.4, 6.5], "RPBE": [-0.01, 0.96, 3.6, 5.2, 6.3], "bonds_at_the_saddle": "C–H 1.48 Å, H–O 1.14 Å", "log10_prefactor": 13.6}, {"step": "Rh(acac)(CO)2* → Rh(acac)(CO)2(g)", "rev-vdW-DF2": [3.27, 3.27, -15.3, -9.2, -5.0], "r²SCAN+rVV10": [3.95, 3.95, -22.5, -15.2, -10.1], "optB88-vdW": [3.27, 3.27, -15.3, -9.3, -5.0], "RPBE": [0.67, 0.67, 12.4, 13.1, 13.1], "log10_prefactor": 19.5}], "O2*": [{"step": "O2* → 2 O*", "values": "as above"}, {"step": "O2* → O2(g)", "rev-vdW-DF2": [1.7, 1.7, -1.0, 2.1, 4.2], "r²SCAN+rVV10": [1.71, 1.71, -1.1, 2.0, 4.1], "optB88-vdW": [1.73, 1.73, -1.3, 1.8, 3.9], "RPBE": [0.92, 0.92, 7.3, 8.9, 10.0], "log10_prefactor": 17.0}], "H2*": [{"step": "H2* → 2 H*", "rev-vdW-DF2": [-0.57, 0.02, 13.0, 13.1, 13.1], "r²SCAN+rVV10": [-0.62, 0.01, 13.0, 13.1, 13.1], "optB88-vdW": [-0.53, 0.04, 13.0, 13.1, 13.1], "RPBE": [-0.53, 0.03, 13.0, 13.1, 13.1], "bonds_at_the_saddle": "H–H 1.17 Å", "log10_prefactor": 13.3}, {"step": "H2* → H2(g)", "values": "as above"}], "acac*": [{"step": "acac* → CH3C(O)CHC(CH2)O* + H*", "rev-vdW-DF2": [-0.29, 0.39, 10.5, 11.1, 11.4], "r²SCAN+rVV10": [-0.41, 0.32, 11.2, 11.6, 11.9], "optB88-vdW": [-0.25, 0.46, 9.8, 10.4, 10.9], "RPBE": [-0.26, 0.43, 10.1, 10.7, 11.2], "bonds_at_the_saddle": "C–H 1.42 Å", "log10_prefactor": 14.5}, {"step": "acac* + O* → CH3C(O)CHC(CH2)O* + OH*", "rev-vdW-DF2": [0.0, 1.11, 3.2, 5.0, 6.3], "r²SCAN+rVV10": [-0.12, 1.1, 3.3, 5.1, 6.4], "optB88-vdW": [0.01, 1.17, 2.5, 4.4, 5.8], "RPBE": [0.04, 1.17, 2.6, 4.5, 5.9], "bonds_at_the_saddle": "C–H 1.43 Å, H–O 1.35 Å", "log10_prefactor": 14.8}], "CO*": [{"step": "CO* → CO(g)", "values": "as above"}, {"step": "CO* → C* + O*", "rev-vdW-DF2": [0.96, 2.8, -16.9, -11.8, -8.2], "r²SCAN+rVV10": [0.79, 2.83, -17.2, -12.1, -8.4], "optB88-vdW": [1.0, 2.84, -17.4, -12.2, -8.5], "RPBE": [1.24, 3.04, -19.5, -13.9, -10.0], "bonds_at_the_saddle": "C–O 1.86 Å", "log10_prefactor": 12.8}]}, "the_precursor_alone": {"about": "One dose and purge of the precursor on the clean face at 400 °C, in rev-vdW-DF2's simulation.", "gases_given_off_less_taken_up_per_nm2": {"CO(g)": 180, "H2(g)": 93, "C2H2(g)": 57, "Rh(acac)(CO)2(g)": -51, "CH2CO(g)": 30}, "left_on_each_nm2": {"C2*": 4.8, "C*": 1.1, "CHC*": 0.07}, "one_of_its_routes": "Rh(acac)(CO)2(g) → Rh(s) + CH2CO(g) + C2H2(g) + 3 CO(g) + 3/2 H2(g)", "steps": [{"step": "Rh(acac)(CO)2(g) → Rh(acac)(CO)2*", "values": "as above"}, {"step": "Rh(acac)(CO)2* → Rh(CH3C(O)CHC(CH2)O)(CO)2* + H*", "values": "as above"}, {"step": "Rh(CH3C(O)CHC(CH2)O)(CO)2* → Rh(CO)2* + CH3C(O)CHC(CH2)O*", "values": "as above"}, {"step": "CH3C(O)CHC(CH2)O* → CH2C(O)CHC(CH2)O* + H*", "values": "as above"}, {"step": "CH2C(O)CHC(CH2)O* → CH2C(O)CHC(CH)O* + H*", "values": "as above"}, {"step": "CH2C(O)CHC(CH)O* → CH2C(O)CHCO* + CH*", "values": "as above"}, {"step": "CH2C(O)CHCO* → CH2C(CH)O* + CO*", "values": "as above"}, {"step": "CH2C(CH)O* → CH2C(C)O* + H*", "values": "as above"}, {"step": "Rh(CO)2* → Rh(CO)* + CO*", "values": "as above"}, {"step": "CH2C(C)O* → CH2CO* + C*", "values": "as above"}, {"step": "CH2CO* → CH2CO(g)", "rev-vdW-DF2": [1.78, 1.78, -0.5, 2.7, 4.9], "r²SCAN+rVV10": [2.08, 2.08, -3.7, 0.0, 2.6], "optB88-vdW": [1.71, 1.71, 0.2, 3.3, 5.4], "RPBE": [0.81, 0.81, 9.8, 11.2, 12.1], "log10_prefactor": 18.3}, {"step": "Rh(CO)* → Rh* + CO*", "values": "as above"}, {"step": "CO* → CO(g)", "times": "3", "values": "as above"}, {"step": "C* + H* → CH*", "values": "as above"}, {"step": "2 CH* → C2H2*", "rev-vdW-DF2": [0.46, 1.14, 0.6, 2.8, 4.3], "r²SCAN+rVV10": [0.57, 1.21, -0.1, 2.1, 3.7], "optB88-vdW": [0.4, 1.13, 0.7, 2.9, 4.4], "RPBE": [0.4, 1.13, 0.8, 2.9, 4.4], "bonds_at_the_saddle": "C–C 2.31 Å", "log10_prefactor": 12.8}, {"step": "C2H2* → C2H2(g)", "rev-vdW-DF2": [2.86, 2.86, -13.0, -7.8, -4.2], "r²SCAN+rVV10": [3.15, 3.15, -16.1, -10.4, -6.4], "optB88-vdW": [2.71, 2.71, -11.5, -6.6, -3.1], "RPBE": [2.1, 2.1, -5.0, -1.2, 1.5], "log10_prefactor": 17.3}, {"step": "2 H* → H2*", "times": "3/2", "values": "as above"}, {"step": "H2* → H2(g)", "times": "3/2", "values": "as above"}, {"step": "Rh* → Rh(s)", "values": "as above"}]}, "by_thermodynamics": {"about": "Each reactant's most favourable overall reaction by itself or with the film, whatever its rate, among the calculated solids and this network's gases, by rev-vdW-DF2's free energy at 300 °C.", "Rh(acac)(CO)2": {"reaction": "Rh(acac)(CO)2(g) → Rh(s) + 13/4 C(s) + 2 CO2(g) + 7/4 CH4(g)", "electronic energy, and free energy at 200, 300 and 400 °C with each gas at 1 bar, in eV": {"rev-vdW-DF2": [-2.56, -4.16, -4.47, -4.76], "r²SCAN+rVV10": [-2.56, -4.16, -4.46, -4.75], "optB88-vdW": [-2.48, -4.07, -4.38, -4.67], "RPBE": [-2.2, -3.8, -4.1, -4.4]}, "agreement": "The functionals agree on the sign at 300 °C, where they differ by up to 0.37 eV, or 9% of its mean size."}, "O2": {"reaction": "Rh(s) + O2(g) → RhO2(s)", "electronic energy, and free energy at 200, 300 and 400 °C with each gas at 1 bar, in eV": {"rev-vdW-DF2": [-2.83, -1.84, -1.65, -1.45], "r²SCAN+rVV10": [-3.03, -2.04, -1.85, -1.66], "optB88-vdW": [-3.05, -2.07, -1.87, -1.68], "RPBE": [-1.83, -0.85, -0.65, -0.46]}, "agreement": "The functionals agree on the sign at 300 °C, where they differ by up to 1.22 eV, or 81% of its mean size."}, "H2": "none"}, "decomposition_in_the_gas": {"method": "Single points in Gaussian bases in our DFT code, on PBE0-D3(BJ) structures, for the single steps that a search with the learned potential OrbMol-v2 found likeliest. Saddles have transition-state theory's rates, and bonds that break without one a ceiling, from rejoining at every collision. The rates are for 10 Pa of the vapour in 100 Pa of N2, and are forward ones alone, so less is lost where the products rejoin. Surfaces, chains and routes of several steps aren't counted, and can be far faster. Against 5 measured rates of silanes' and aluminium alkyls' eliminations at high pressure, the rates were off by a mean factor of 18.1 in ωB97M-V, 19.8 in PBE0-D3(BJ) and 86.0 in r²SCAN-D4. As free-energy barriers, in ωB97M-V, 8 differences between them of over 0.2 eV (0.68 on average) were 29% off, and 100% had the right sign. So ωB97M-V missed our pass mark (tenfold, with differences under 50% off and 85% right in sign). No transition metal's rate was checked, nor the slowing at low pressure. These rates aren't in the simulation.", "Rh(acac)(CO)2": {"no_result": "It isn't given here."}, "O2": {"fastest_at_400_°C": "O2 → 2 O", "log10 of a ceiling on the calculated channels' forward rate per second at 200, 300 and 400 °C": {"ωB97M-V": [-48.3, -38.7, -32.0], "PBE0-D3(BJ)": [-49.1, -39.4, -32.5], "r²SCAN-D4": [-51.4, -41.2, -34.1], "ωB97M(2)": [-47.9, -38.4, -31.7], "CCSD(T)": [-45.8, -36.6, -30.2]}}, "H2": {"fastest_at_400_°C": "H2 → 2 H", "log10 of a ceiling on the calculated channels' forward rate per second at 200, 300 and 400 °C": {"ωB97M-V": [-39.8, -31.6, -25.8], "PBE0-D3(BJ)": [-38.0, -30.1, -24.5], "r²SCAN-D4": [-39.4, -31.3, -25.6], "ωB97M(2)": [-39.8, -31.6, -25.8], "CCSD(T)": [-40.2, -31.9, -26.1]}}}}, "simulated_growth": {"about": "Simulated every 25 °C. Growth is the metal's atoms a nm² in the last cycle, and counts from 0.15. It's unlimited, as in chemical vapour deposition, if it's over 30 or if a dose of the precursor by itself still deposits over a quarter as much after 200 to 1,900 s of it, on the shared steps, which lack any traps or routes that this cycle's add. That deposit may then still be changing, by tenfold or more. What one reactant deposits otherwise is named at about that share, and etching is a net loss of the metal. Such rates assume an endless supply of gas. Self-limited growth needn't be saturated, since the cycle may clear the residues that stop a reactant by itself. A window is where growth is self-limited, the metal's share of the deposit is within 9 at.% of the film's, the precursor doesn't go on depositing with its residues, and no foreign solid is named. One is named only if it's favoured at the end of every dose (in unlimited growth, of the precursor's), among the elements and the incomplete set of compounds, nearly all binary, that were calculated. The face also has to hold over one atom a nm² of each of its foreign elements, even if only in whole ligands, so a solid may be favoured within a window too. Of several, the one that gains most for each of its atoms is named, though another may be more stable. All four functionals put every checked deposition from a halide, a carbonyl or RuO4 too far uphill, by about half of its enthalpy's mean size, so a lack of growth, or etching, may be false even where they agree.", "doubt": "The precursor's carbon has no sink in the model's main runs, so any that stays shuts the face, and limits the growth by assumption. A lack of deposition by the precursor alone, or a window's upper end, is therefore no sign that it's stable. In the other limit, if its carbon can also become graphite with no barrier, which may be too easy, the precursor alone first goes on depositing at 150 °C in rev-vdW-DF2. Only bare C atoms and chains become graphite, so any other fragments can jam the face, and delay that by over 100 K. RhO2 leaves as fast as its vapour pressure in the model allows at 350 to 400 °C in RPBE. That rate is an upper bound, and the pressure can be several powers of ten off, so any etching, onset or end of growth there is unsure. Up to 400 °C the film is etched as RhO2 in only some functionals (400 °C in RPBE), so that may be their error. At 400 °C that gas's vapour pressure is about 1e-16 Pa in rev-vdW-DF2, 1e-21 Pa in r²SCAN+rVV10, 1e-17 Pa in optB88-vdW and 1e-4 Pa in RPBE.", "rev-vdW-DF2": {"°C": [100, 150, 200, 250, 300, 350, 400], "Rh in a cycle": [1.6, 2.4, 4.4, 4.4, 5.9, 16, 51], "Rh from the precursor alone, with no sink for its carbon": [0.0079, 0, 0.009, 0.26, 1.7, 11, 47], "Rh from the precursor alone, if its residues can form solids, and its carbon graphite, with no barrier": [0.013, 1.1, 26, 460, 4900, 30000, 100000], "C left in broken ligands by its first dose": [5.2, 6.8, 14, 12, 11, 11, 11]}, "r²SCAN+rVV10": {"outcomes": {"50 °C": "no growth of Rh, with solid C favoured", "75 °C": "no growth of Rh", "100 to 325 °C": "self-limited growth", "350 to 650 °C": "unlimited growth, with solid C favoured"}, "°C": [100, 150, 200, 250, 300, 350, 400], "Rh in a cycle": [1.1, 2.0, 3.1, 4.8, 4.8, 7.0, 19], "Rh from the precursor alone, with no sink for its carbon": [0, 0.029, 0, 0.042, 0.4, 2.4, 14], "Rh from the precursor alone, if its residues can form solids, and its carbon graphite, with no barrier": [0.0082, 0.077, 3.3, 69, 860, 7000, 40000], "still_changing_in_the_last_cycle": "50 °C", "C left in broken ligands by its first dose": [8.6, 6.2, 9.4, 14, 12, 12, 12], "at_75_°C_where_the_cycles_give_no_growth": {"left_on_each_nm2": {"H*": 13, "O*": 7.7, "CH3C(O)O*": 4.8, "CH2C(O)CHC(CH2)O*": 0.32}, "most_limiting_step": "acac* + O* → CH3C(O)2CHC(CH3)O*, in the dose and purge of H2. Its barrier on the bare face is 1.09 eV. Made ten times faster both ways, it raises the growth a few cycles later from 0.14 to 0.26, the most of 24 tried that pile up no residue. Over the last 20 of 200 more cycles the mean growth is 0.25 with that haste, and 0.14 without."}}, "optB88-vdW": {"outcomes": {"50 °C": "no growth of Rh, with solid C favoured", "75 °C": "self-limited growth, with solid C favoured", "100 to 225 °C": "self-limited growth", "250 to 650 °C": "unlimited growth, with solid C favoured"}, "°C": [100, 150, 200, 250, 300, 350, 400], "Rh in a cycle": [1.8, 3.4, 5.2, 6.7, 26, 150, 510], "Rh from the precursor alone, with no sink for its carbon": [0.021, 0, 0.16, 2.5, 22, 140, 510], "Rh from the precursor alone, if its residues can form solids, and its carbon graphite, with no barrier": [0.02, 2.9, 15, 160, 2500, 26000, 120000], "C left in broken ligands by its first dose": [9.2, 9.7, 15, 12, 11, 10, 10], "at_50_°C_where_the_cycles_give_no_growth": {"left_on_each_nm2": {"O*": 8.0, "CH3C(O)O*": 6.3, "H*": 0.26}, "most_limiting_step": "None was found within a few cycles, but making CH3C(O)O* → CH2C(O)O* + H* ten times faster both ways helps later. Over the last 20 of 200 more cycles the mean growth is 0.0011 with that haste, and 0.00043 without. No other step was followed so long."}}, "RPBE": {"outcomes": {"50 to 150 °C": "no growth of Rh, with solid C favoured", "175 to 200 °C": "self-limited growth, with solid C favoured", "225 to 375 °C": "self-limited growth", "400 to 650 °C": "etching"}, "°C": [100, 150, 200, 250, 300, 350, 400], "Rh in a cycle": [0.066, 0.14, 0.59, 1.2, 1.2, 1.1, -0.32], "Rh from the precursor alone, with no sink for its carbon": [0.0064, 0, 0, 0, 0, 0, 0], "Rh from the precursor alone, if its residues can form solids, and its carbon graphite, with no barrier": [0.021, 0.55, 3.9, 23, 150, 210, 120], "C left in broken ligands by its first dose": [1.8, 1.8, 2.5, 3.0, 2.8, 2.6, 2.5], "at_150_°C_where_the_cycles_give_no_growth": {"left_on_each_nm2": {"C*": 2.1, "O*": 1.7, "CH*": 0.5}, "most_limiting_step": "CH* + O* → HCO*, in the dose and purge of O2. Its barrier on the bare face is 1.66 eV. Made ten times faster both ways, it raises the growth a few cycles later from 0.14 to 0.26, the most of 35 tried that pile up no residue. Over the last 20 of 200 more cycles the mean growth is 0.26 with that haste, and 0.14 without."}}, "rev-vdW-DF2, if every adsorbate crowds every other": {"50 °C": "no growth of Rh, with solid RhO2 favoured", "75 to 175 °C": "self-limited growth, with solid C favoured", "200 to 275 °C": "self-limited growth", "300 to 650 °C": "unlimited growth, with solid C favoured"}}, "one_simulated_cycle": {"about": "Cycle 3 of rev-vdW-DF2's simulation at 200 °C, on each nm². Only the largest amounts are given.", "doses": [{"dose": "Rh(acac)(CO)2", "gases_given_off_less_taken_up": {"CO(g)": 16, "H2(g)": 8.6, "Rh(acac)(CO)2(g)": -4.4, "CH2CO(g)": 0.18, "C2H2(g)": 0.0075}, "left_after_its_purge": {"CH3C*": 3.1, "CHC*": 2.0, "CH*": 1.6, "CCO*": 0.85, "C2*": 0.063, "CH2C*": 0.061}}, {"dose": "O2", "gases_given_off_less_taken_up": {"O2(g)": -21, "CO2(g)": 14, "H2O(g)": 4.3, "H2(g)": 2.2}, "left_after_its_purge": {"O*": 12}}, {"dose": "H2", "gases_given_off_less_taken_up": {"H2(g)": -12, "H2O(g)": 12}, "left_after_its_purge": {}}]}, "simulated_window_up_to_400_°C": {"rev-vdW-DF2": "100 to 275 °C", "r²SCAN+rVV10": "100 to 325 °C", "optB88-vdW": "100 to 225 °C", "RPBE": "225 to 375 °C", "agreement": "All have one, and share 225 °C.", "rev-vdW-DF2, if every adsorbate crowds every other": "200 to 275 °C", "rev-vdW-DF2, if the steps whose tops weren't found have no barrier": "100 to 275 °C", "what the precursor's own deposition leaves of each window if its carbon can also become graphite with no barrier": {"rev-vdW-DF2": "100 to 125 °C", "r²SCAN+rVV10": "100 to 150 °C", "optB88-vdW": "100 to 125 °C", "RPBE": "none"}, "caveat": "Within rev-vdW-DF2's window, a long dose of the precursor by itself favours solid C. It might go on decomposing on that solid, which the model can't show, so a real window may end far lower.", "solids_within_a_cycle": "At 200 °C rev-vdW-DF2 favours solid C after Rh(acac)(CO)2, by 1.10 eV an atom; and RhO2 after O2, by 0.37 eV an atom. The model keeps such atoms on top, for another dose to remove, so a real film may be less pure, or that solid.", "self-limited growth, without the window's other conditions": {"rev-vdW-DF2": "50 to 275 °C", "r²SCAN+rVV10": "100 to 325 °C", "optB88-vdW": "75 to 225 °C", "RPBE": "175 to 375 °C"}}}